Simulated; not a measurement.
{"subject": "Segregation of O in place of N to the (10-11) twin boundary of TaN (WC type)", "series": ["Guests in place of N at the (10-11) twin boundary of TaN (WC type), in which the guest changes", "O in place of N at the grain boundaries of TaN (WC type), in which the boundary changes"], "method": "Plane-wave PAW r²SCAN, at a cutoff of 540 eV, with no spin–orbit coupling, zero-point energy or entropy. The periodic cell has 256 sites and one guest for every 0.90 nm² of the boundary, 9.7 Å from its images. Its size is fixed, and its second boundary, whose atoms are held, is 15.5 Å away. The learned potential PET-MAD proposed forms at the boundary from 35 starts. r²SCAN relaxed 4 of those forms, mostly the likeliest to be lowest. The perfect crystal, in a cell of 128 sites, was searched likewise. Throughout, the perfect crystal included, the guest replaces one N atom. It may prefer another sort of site, which isn't compared here. A guest beside a vacancy wasn't tried, and a large one may lie lower there. Relaxations ran to 0.015 eV/Å, looser than the program's default, on 4 k-points with a Gaussian smearing of 0.25 eV. Each energy is a single point on 21 k-points, at a smearing of 0.15 eV, with a search for lower electronic states, extrapolated to no smearing. In those the program solves a few k-points and interpolates to the rest, which isn't its default, and the search's trials take a coarser mesh. The other cells' meshes are about as dense. The other methods are such single points on r²SCAN's lowest structures, scaled to their own volume of TaN: PBEsol (510 eV, lengths × 0.9954) and RPBE (510 eV, lengths × 1.0098). Neighbours are an element's atoms up to 1.25 times as far as its nearest. A segregation energy is a form's energy less that of the guest's lowest form in the perfect crystal, so a negative one means that the boundary binds it. Whether the guest would dissolve or precipitate isn't tested.", "known_errors": "In our tests on 6 cases in conducting compounds, twice the area moved the lowest segregation energy by 0.03 eV on average (3% of the mean size, and at most 0.05 eV), and the change in the work of separation by 0.02 eV on average (2% of the mean size, and at most 0.03 eV). Harder searches on other potentials found a form over 0.05 eV lower, in the bulk or at the boundary, in 1 of 20 random cases, and on the faces in 1 of 20. The wider cells were of NiAl, RuAl and TiN, the searches were in those, ZrN and TaN, and neither had a silicide or an antisite.", "lab_check": "Too few measurements could be compared to pass or fail our segregation energies in conducting compounds. Against the only one, a loosely measured free energy in NiAl, r²SCAN bound the guest too strongly, by 438% of the measured size.", "clean_boundary": {"method": "r²SCAN", "crystal": "WC type", "disorientation_deg": 82.79, "energy_J_m2": 1.628, "excess_volume_A": 0.28, "work_of_separation_J_m2": 4.86, "roomiest_hole_radius_A": 2.07, "roomiest_hole_radius_in_the_bulk_A": 1.84, "repeat_in_coincidence_cells": 1, "found_by": "A search of 859 trials on interatomic potentials, ranked by the learned PET-MAD, varied the grains' slide, the boundary's number of atoms and its repeat, at the crystal's composition. r²SCAN relaxed the lowest candidates, and this is the lowest of those that ended soundly, or the simplest that ties with it."}, "in_the_perfect_crystal": [{"form": "in place of N", "r²SCAN": {"site_without_the_guest": {"neighbours": "6 Ta at a mean 2.23 Å and 8 N at a mean 2.92 Å", "Voronoi_volume_A3": 10.8}, "guest_to_neighbours_A": {"Ta": [2.25, 2.25, 2.25, 2.25, 2.25, 2.25], "N": [2.88, 2.88, 2.92, 2.92, 2.92, 2.92, 2.92, 2.92]}, "guest_Voronoi_volume_A3": 11.0, "largest_move_of_the_host_A": 0.03, "guest_Bader_charge_e": -1.33}}], "at_the_boundary": [{"form": "in place of N, 0.9 Å from the plane", "such_places_per_nm2": 8.86, "r²SCAN": {"site_without_the_guest": {"neighbours": "5 Ta at a mean 2.14 Å and 7 N at a mean 2.91 Å", "Voronoi_volume_A3": 11.1}, "guest_to_neighbours_A": {"Ta": [2.11, 2.12, 2.14, 2.14, 2.36], "N": [2.7, 2.89, 2.89, 2.92, 2.92, 2.95, 2.95]}, "guest_Voronoi_volume_A3": 11.4, "largest_move_of_the_host_A": 0.06, "guest_Bader_charge_e": -1.34, "segregation_energy_eV": -0.68}}, {"form": "in place of N, 1.4 Å from the plane (the roomiest site)", "such_places_per_nm2": 8.86, "r²SCAN": {"site_without_the_guest": {"neighbours": "6 Ta at a mean 2.26 Å and 8 N at a mean 3.03 Å", "Voronoi_volume_A3": 11.6}, "guest_to_neighbours_A": {"Ta": [2.19, 2.2, 2.2, 2.33, 2.33, 2.57], "N": [2.82, 2.92, 2.92, 2.95, 2.95, 3.0, 3.0]}, "guest_Voronoi_volume_A3": 11.9, "largest_move_of_the_host_A": 0.06, "guest_Bader_charge_e": -1.34, "segregation_energy_eV": -0.43}}, {"form": "in place of N, 3.4 Å from the plane", "such_places_per_nm2": 8.86, "r²SCAN": {"site_without_the_guest": {"neighbours": "6 Ta at a mean 2.23 Å and 8 N at a mean 2.93 Å", "Voronoi_volume_A3": 10.8}, "guest_to_neighbours_A": {"Ta": [2.23, 2.23, 2.26, 2.26, 2.26, 2.31], "N": [2.84, 2.86, 2.91, 2.91, 2.92, 2.92, 2.97, 2.97]}, "guest_Voronoi_volume_A3": 11.1, "largest_move_of_the_host_A": 0.04, "guest_Bader_charge_e": -1.34, "segregation_energy_eV": -0.26}}, {"form": "in place of N, 2.6 Å from the plane (the tightest site)", "such_places_per_nm2": 8.86, "r²SCAN": {"site_without_the_guest": {"neighbours": "6 Ta at a mean 2.23 Å and 8 N at a mean 2.90 Å", "Voronoi_volume_A3": 10.8}, "guest_to_neighbours_A": {"Ta": [2.25, 2.26, 2.26, 2.27, 2.28, 2.28], "N": [2.71, 2.87, 2.87, 2.89, 2.92, 2.92, 2.93, 2.93]}, "guest_Voronoi_volume_A3": 11.1, "largest_move_of_the_host_A": 0.04, "guest_Bader_charge_e": -1.33, "segregation_energy_eV": -0.13}}], "lowest_form": {"segregation_energy_eV": {"r²SCAN": -0.68, "PBEsol": -0.65, "RPBE": -0.63}, "agreement": "The methods agree on the sign. In r²SCAN, PBEsol and RPBE the boundary binds the guest. They span 0.05 eV, or 7% of the largest."}, "cohesion": {"method": "The cell is parted at the weakest cut that was found for the clean boundary (others may be as weak) by 13 Å of vacuum, with a dipole correction, and relaxed. The change in the work of separation is the guest's energy on the faces less that in its lowest form at the boundary (Rice and Wang's measure), so a positive one strengthens it and a negative one embrittles it. This is ideal brittle parting, with no plasticity, and it matters only as far as the guest gathers there. r²SCAN relaxed 3 of the potential's forms on the faces.", "lab_check": "Too few measurements could be compared to pass or fail our changes to cohesion in conducting compounds. r²SCAN had the right sign for 0 of 2 guests that mechanical tests find to strengthen NiAl's boundaries, or for 2 of 2 with the guest left where the cut finds it. No other compound was checked.", "doubts": ["Some of these results are doubtful; see the notes after them."], "with_the_guest_in_its_lowest_form_on_or_just_under_either_face": {"form": "1.1 Å beyond the outermost plane of a face that ends in N and Ta, with one N site left empty 1.9 Å away", "r²SCAN": {"site_without_the_guest": {"neighbours": "4 Ta at a mean 2.18 Å and 5 N at a mean 2.91 Å"}, "guest_off_that_site_A": 1.87, "guest_to_neighbours_A": {"Ta": [1.93, 1.93]}, "largest_move_of_the_host_A": 0.17, "guest_Bader_charge_e": -1.19, "change_in_work_function_eV": 0.24, "segregation_energy_eV": -2.05}, "change_in_work_of_separation_eV_per_guest": {"r²SCAN": -1.38, "PBEsol": -1.2, "RPBE": -1.53}, "at_this_coverage": {"r²SCAN": {"J_m2": -0.24, "percent_of_the_clean_work": -5.0}}, "agreement": "The methods agree on the sign. In r²SCAN, PBEsol and RPBE it lowers the work of separation of the boundary. They span 0.33 eV, or 22% of the largest."}, "with_the_guest_left_where_that_cut_finds_it": {"form": "1.4 Å beyond the outermost plane of a face that ends in N and Ta, with one N site left empty on the other face", "r²SCAN": {"site_without_the_guest": {"neighbours": "4 Ta at a mean 2.18 Å and 5 N at a mean 2.91 Å"}, "guest_to_neighbours_A": {"Ta": [1.96, 1.96], "N": [2.66, 2.95, 2.95]}, "largest_move_of_the_host_A": 0.13, "guest_Bader_charge_e": -1.19, "change_in_work_function_eV": 0.03, "segregation_energy_eV": -1.94}, "change_in_work_of_separation_eV_per_guest": {"r²SCAN": -1.27, "PBEsol": -1.02, "RPBE": -1.35}, "at_this_coverage": {"r²SCAN": {"J_m2": -0.23, "percent_of_the_clean_work": -4.6}}, "agreement": "The methods agree on the sign. In r²SCAN, PBEsol and RPBE it lowers the work of this parting, which isn't the easiest. They span 0.33 eV, or 24% of the largest."}, "notes_on_the_results": {"doubts": ["In r²SCAN, PBEsol and RPBE, on the faces, the cell without the guest is magnetic, and the guest can change its moments."]}}, "structure": {"about": "The lowest form at the boundary, relaxed in r²SCAN, in Å, from the guest outwards. The boundary is normal to z.", "cell": [[5.873, 7.691, 0.0], [-5.873, 7.691, 0.0], [0.0, 0.0, 31.073]], "atoms": "O 0.00 0.00 0.00; Ta 0.00 -0.59 2.02; Ta 0.00 -0.14 -2.11; Ta 1.48 1.54 -0.15; Ta -1.48 1.54 -0.15; Ta 0.00 -2.35 -0.14; N 0.00 2.05 -1.75; N -1.46 -1.78 -1.75; N 1.46 -1.78 -1.75; N -2.92 -0.02 -0.01; N 2.92 -0.02 -0.01; N -1.46 1.14 2.30; N 1.46 1.14 2.30; N 0.00 -2.72 2.33; Ta -2.93 -0.56 1.99; Ta 2.93 -0.56 1.99; Ta -2.93 -0.14 -2.09; Ta 2.93 -0.14 -2.09; Ta -2.93 -2.33 -0.14; Ta 2.93 -2.33 -0.14; N -1.46 0.37 -3.68; N 1.46 0.37 -3.68; N -2.94 2.06 -1.75; N 2.94 2.06 -1.75; N -1.47 3.83 -0.01; N 1.47 3.83 -0.01; Ta -1.47 3.29 1.99; Ta 1.47 3.29 1.99; N -1.46 -3.87 -0.01; N 1.46 -3.87 -0.01; Ta 0.00 1.61 3.88; N 0.00 -0.60 4.22; Ta 0.00 2.01 -4.00; Ta -1.47 3.71 -2.09; Ta 1.47 3.71 -2.09; N -2.94 -2.70 2.31; N 2.94 -2.70 2.31; Ta 1.47 -1.84 -4.00; Ta -1.47 -1.84 -4.00; Ta 4.40 1.51 -0.14; Ta -4.40 1.51 -0.14; Ta -1.47 -2.24 3.89; Ta 1.47 -2.24 3.89; Ta -1.47 -3.99 -2.09; Ta 1.47 -3.99 -2.09; Ta -1.47 -4.41 1.99; Ta 1.47 -4.41 1.99; N 0.00 -3.47 -3.68; N 4.40 -1.79 -1.75; N -4.40 -1.79 -1.75; N -4.40 1.15 2.31; N 4.40 1.15 2.31; Ta -2.93 1.61 3.89; Ta 2.94 1.61 3.89; N -2.94 -0.59 4.24; N 2.94 -0.59 4.24; Ta 2.94 2.01 -4.00; Ta -2.94 2.01 -4.00; Ta 0.00 5.36 -0.15; N 0.00 4.99 2.31; N -1.47 3.25 4.24; N 1.47 3.25 4.24; N 0.00 4.22 -3.68; N 0.00 -1.31 -5.59; N -4.40 0.37 -3.68; N 4.40 0.37 -3.68; N -2.93 -3.47 -3.68; N 2.93 -3.47 -3.68; N 0.00 -5.64 -1.75; Ta -1.47 -0.08 5.81; Ta 1.47 -0.08 5.81; Ta -1.47 0.33 -5.91; Ta 1.47 0.33 -5.91; Ta -4.40 -1.83 -4.00; Ta 4.40 -1.83 -4.00; N 1.47 2.53 -5.59; N -1.47 2.53 -5.59; N -1.47 -4.44 4.24; N 1.47 -4.44 4.24; N 0.00 1.56 6.13; N -2.94 -1.31 -5.59; N 2.94 -1.31 -5.59; N -1.47 -2.28 6.13; N 1.47 -2.28 6.13; Ta -1.47 5.46 3.89; Ta 1.47 5.46 3.89; Ta 0.00 -3.52 -5.91; Ta 0.00 3.77 5.81; Ta 0.00 -5.68 -4.00; N -2.94 1.56 6.13; N 2.94 1.56 6.13; Ta 0.00 -3.93 5.82; Ta 0.00 -6.08 3.89; Ta 0.00 4.17 -5.91; Ta -4.40 -0.08 5.81; Ta 4.40 -0.08 5.81; Ta -4.40 0.33 -5.91; Ta 4.40 0.33 -5.91; Ta 0.00 7.13 1.99; Ta -2.94 -3.52 -5.91; Ta 2.94 -3.52 -5.91; Ta -2.93 3.77 5.81; Ta 2.94 3.77 5.81; N 0.00 0.85 -7.50; N 0.00 7.66 -0.01; N -1.47 -5.16 -5.59; N 1.47 -5.16 -5.59; Ta 0.00 7.55 -2.09; Ta 0.00 -1.76 7.72; Ta 0.00 -1.36 -7.82; N 2.94 0.85 -7.50; N -2.94 0.85 -7.50; Ta -1.47 2.08 7.72; Ta 1.47 2.08 7.72; N -1.47 -0.12 8.04; N 1.47 -0.12 8.04; N 1.47 -3.00 -7.50; N -1.47 -3.00 -7.50; N 0.00 7.10 4.24; N -1.47 5.41 6.13; N 1.47 5.41 6.13; Ta 1.47 2.49 -7.82; Ta -1.47 2.49 -7.82; Ta -2.94 -1.76 7.72; Ta 2.94 -1.76 7.72; Ta -2.94 -1.36 -7.82; Ta 2.94 -1.36 -7.82; N 0.00 6.38 -5.59; N 0.00 -6.13 6.13; N 0.00 3.73 8.04; N 0.00 -3.97 8.04; N 1.47 4.69 -7.50; N -1.47 4.69 -7.50; N -4.40 -0.12 8.04; N 4.40 -0.12 8.04; N -2.94 3.73 8.04; N 2.94 3.73 8.04; Ta 1.47 -5.20 -7.82; Ta -1.47 -5.20 -7.82; N 1.47 -0.84 -9.41; N -1.47 -0.84 -9.41; Ta 0.00 0.40 9.63; Ta -1.47 -5.61 7.72; Ta 1.47 -5.61 7.72; Ta 0.00 5.93 7.72; Ta 0.00 0.80 -9.73; N 0.00 3.01 -9.41; Ta 0.00 6.33 -7.82; Ta -2.94 0.40 9.63; Ta 2.94 0.40 9.63; N 0.00 -1.80 9.95; N 0.00 -6.85 -7.50; Ta 2.94 0.80 -9.73; Ta -2.94 0.80 -9.73; N -1.47 2.04 9.95; N 1.47 2.04 9.95; Ta 1.47 -3.04 -9.73; Ta -1.47 -3.04 -9.73; N -2.94 3.01 -9.41; N 2.94 3.01 -9.41; Ta -1.47 -3.44 9.63; Ta 1.47 -3.44 9.63; N -4.40 -0.84 -9.41; N 4.40 -0.84 -9.41; N 0.00 -4.69 -9.41; N -2.94 -1.80 9.95; N 2.94 -1.80 9.95; Ta -1.47 4.25 9.63; Ta 1.47 4.25 9.63; Ta 1.47 4.65 -9.73; Ta -1.47 4.65 -9.73; N 1.47 1.32 -11.30; N -1.47 1.32 -11.30; N -1.47 -5.65 9.95; N 1.47 -5.65 9.95; N 0.00 5.89 9.95; N 0.00 -2.53 -11.30; Ta 1.47 -1.28 11.54; Ta -1.47 -1.28 11.54; Ta 1.47 -0.89 -11.65; Ta -1.47 -0.89 -11.65; Ta 0.00 2.57 11.54; N 0.00 0.36 11.85; Ta 0.00 -6.89 -9.73; N 2.94 -2.53 -11.30; N -2.94 -2.53 -11.30; Ta 0.00 2.96 -11.65; Ta 0.00 -7.29 9.63; Ta 2.94 2.57 11.54; Ta -2.94 2.57 11.54; N 4.40 1.32 -11.30; N -4.41 1.32 -11.30; N 2.94 0.36 11.85; N -2.94 0.36 11.85; Ta 2.94 2.96 -11.65; Ta -2.94 2.96 -11.65; Ta 4.40 -1.28 11.54; Ta -4.40 -1.28 11.54; N 0.00 5.16 -11.30; N 1.47 -3.49 11.85; N -1.47 -3.49 11.85; Ta -4.41 -0.89 -11.65; Ta 4.40 -0.89 -11.65; Ta 0.00 -4.73 -11.65; Ta 0.00 -5.13 11.54; N 1.47 4.20 11.85; N -1.47 4.20 11.85; N 0.00 -0.43 -13.23; Ta 1.47 0.87 13.45; Ta -1.47 0.87 13.45; N 2.94 -0.43 -13.23; N -2.94 -0.43 -13.23; Ta 1.47 1.28 -13.55; Ta -1.47 1.28 -13.55; N 1.47 3.42 -13.23; N -1.47 3.42 -13.23; Ta 0.00 -2.97 13.45; Ta 0.00 -2.57 -13.55; N 1.47 -1.32 13.78; N -1.47 -1.32 13.78; N 0.00 -7.33 11.85; N 1.47 -4.27 -13.23; N -1.47 -4.27 -13.23; N 0.00 2.52 13.78; Ta 2.94 -2.97 13.45; Ta -2.94 -2.97 13.45; Ta 2.94 -2.57 -13.55; Ta -2.94 -2.57 -13.55; Ta 4.40 0.87 13.45; Ta -4.40 0.87 13.45; Ta 0.00 4.72 13.45; Ta 4.40 1.28 -13.55; Ta -4.41 1.28 -13.55; N 2.94 2.52 13.78; N -2.94 2.52 13.78; Ta 0.00 5.13 -13.55; N -4.40 -1.32 13.78; N 4.40 -1.32 13.78; N 0.00 -5.17 13.78; N 0.00 7.26 -13.23; Ta 0.00 -0.78 15.39; N 1.47 0.76 15.53; N -1.47 0.75 15.53; Ta 2.94 -0.78 15.39; Ta -2.94 -0.78 15.39; Ta 1.47 3.06 15.39; Ta -1.47 3.06 15.39; N 0.00 -3.09 15.53; N 2.94 -3.09 15.53; N -2.94 -3.09 15.53; Ta 1.47 -4.63 15.39; Ta -1.47 -4.63 15.39; N 4.40 0.75 15.53; N -4.41 0.75 15.53; N 0.00 4.60 15.53; Ta 0.00 6.91 15.39"}, "run_times": ["relaxations with the learned potential PET-MAD, which propose the guest's sites, 3 runs (128 to 256 atoms): 117 to 186 s each on 16 vCPUs (AMD EPYC, Intel Xeon).", "r²SCAN relaxation, 2 runs (128 atoms): 329 to 571 s each on 8 vCPUs (Intel Xeon).", "r²SCAN single point, with a search for lower electronic states, in the DFT code, 2 runs (128 atoms): 715 to 982 s each on 16 vCPUs (Intel Xeon).", "PBEsol stresses of the perfect crystal, for its lattice, in the DFT code (2 atoms): 7 s on 16 vCPUs (AMD EPYC).", "PBEsol single point, with a search for lower electronic states, in the DFT code, 2 runs (128 atoms): 342 to 375 s each on 16 vCPUs (AMD EPYC, Intel Xeon).", "RPBE stresses of the perfect crystal, for its lattice, in the DFT code (2 atoms): 10 s on 16 vCPUs (AMD EPYC).", "RPBE single point, with a search for lower electronic states, in the DFT code, 2 runs (128 atoms): 832 to 957 s each on 16 vCPUs (Intel Xeon).", "r²SCAN relaxation, 6 runs (256 atoms): 559 to 961 s each on 16 vCPUs (AMD EPYC, Intel Xeon, Intel Xeon 6975P-C).", "r²SCAN single point, with a search for lower electronic states, in the DFT code (256 atoms): 1,665 s on 32 vCPUs (AMD EPYC).", "r²SCAN single point, with a search for lower electronic states, in the DFT code, 10 runs (256 atoms): 80 to 553 s each on one H100.", "PBEsol single point, with a search for lower electronic states, in the DFT code, 5 runs (256 atoms): 50 to 268 s each on one H100.", "RPBE single point, with a search for lower electronic states, in the DFT code, 5 runs (256 atoms): 47 to 331 s each on one H100.", "r²SCAN relaxation, 10 runs (256 atoms): 86 to 178 s each on one H100.", "r²SCAN relaxation, in which at least one calculation stopped for want of memory, 2 runs: 1,270 to 3,359 s each on 32 vCPUs (Intel Xeon 6975P-C)."]}